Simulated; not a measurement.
{"formula": "CsPuF5", "space_group": "C2/c", "property": "band gap", "method": {"name": "HSE06, without phonons or spin–orbit coupling", "program": "dft", "known_error": "We have no test on such magnets, and in our tests on four magnetic dioxides of actinides HSE06 missed the measured gap by 0.3 eV on average."}, "notes": ["Spin–orbit coupling, which is left out, splits a partly filled f shell, and may change this gap markedly.", "Coordinates of k are in the reciprocal axes of the conventional cell.", "The remaining notes are on the crystal's structure and ground state.", "A partly filled 5f shell has several states in r²SCAN, and a calculation can end in one that is up to 0.1 eV per atom above the lowest, with another gap and another ranking of the magnetic orders.", "r²SCAN puts the filled 5f levels of plutonium too high and the empty ones too low, so the real gap may be much wider than r²SCAN's, as it was by 1.5 to 2 eV in our tests of three dioxides.", "r²SCAN can choose the wrong magnetic order, or give one to a crystal that really has none."], "caution": "The crystal's structure or ground state is in some doubt; see the notes after the results.", "structure": {"cell": {"a": 10.743, "b": 8.261, "c": 9.003, "beta": 110.76}, "sites": [["Cs", "4e", 0, 0.4751, 0.25], ["Pu", "4a", 0, 0, 0], ["F", "4e", 0, 0.0465, 0.25], ["F", "8f", -0.0002, 0.2567, 0.9776], ["F", "8f", 0.2086, -0.0074, 0.5989]], "relaxed_in": "r²SCAN", "starting_structure": "a calculated one from the Alexandria database"}, "values": {"band_gap_eV": 3.75, "gap_type": "direct", "valence_top_at": "zone-boundary point k = (0.5, 0.5, 0)", "conduction_bottom_at": "zone-boundary point k = (0.5, 0.5, 0)", "least_direct_gap_eV": 3.75, "band_gap_with_spin_orbit_eV": null}, "ground_state": {"method": "r²SCAN", "program": "dft", "energy_above_hull_meV_per_atom": 75, "band_gap_eV": 1.29, "band_gap_with_spin_orbit_eV": 1.16, "magnetic_order": "ferromagnetic", "kind_of_order_is_decided_in_this_method": false}, "notes_on_the_results": {"notes": ["Both edges belong to the majority spin.", "The conduction bands are as low at Γ, to within 0.01 eV.", "HSE06 with spin–orbit coupling isn't set up here for magnets. The change that the coupling makes in r²SCAN would leave a gap of 3.62 eV, but what it does to this partly filled shell there needn't hold in HSE06.", "The remaining notes are on the crystal's structure and ground state.", "The ground state's moments on plutonium are the spins alone, without the orbital moments that spin–orbit coupling brings. The real moments on plutonium, and their order, may be quite different, or they may vanish.", "The magnetic order is undecided, since the lowest states are too close to rank with confidence."]}, "run_times": {"this_property": ["HSE06 single point with band energies, 2 runs (14 atoms, 18 k-points, bands at 7 k-points, spin-polarised): 6.4 to 10 min each on 16 vCPUs (Intel Xeon).", "PBEsol+U single point, 2 runs (14 atoms, 9 k-points, spin-polarised): 17 to 24 s each on 4 vCPUs (Intel Xeon).", "PBEsol+U search for the lowest filling of the orbitals (14 atoms, 9 k-points, spin-polarised, light settings): 80 s on 4 vCPUs (Intel Xeon).", "Together these used 4.5 vCPU-hours."]}}